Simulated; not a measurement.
{"property": "adsorption energy", "adsorbate": "CoCp(CO)2", "adsorbate_name": "dicarbonyl(cyclopentadienyl)cobalt", "adsorbate_formula": "C7H5CoO2", "surface": "bare Mo(110)", "series": ["Adsorption of compounds of Co on bare Mo(110), changing the ligands", "Adsorption of CoCp(CO)2 on the close-packed faces of bare metals, changing the metal", "Adsorption of CoCp(CO)2 on the metals, nitrides and oxides that meet in selective deposition, changing the surface"], "definition": "The energy of the slab with one adsorbate, less those of the relaxed clean slab and the free adsorbate, so that a negative one means binding. It has no zero-point, thermal or spin–orbit term.", "method": "Plane-wave PAW DFT, with a dipole correction and Gaussian smearing of 0.2 eV, extrapolated to none. r²SCAN+rVV10 relaxed the slabs at a cutoff of 570 eV with a Γ-centred 3×3 mesh. rev-vdW-DF2 and vdW-DF2 each relaxed the lowest structure and its references again, with no search of its own (so a looser form may be lower in it) and with the slab scaled to its own lattice, at 510 eV (570 for vdW-DF2). The free adsorbate is in a box, at Γ with 0.01 eV of smearing, relaxed from a conformer that the learned potential OrbMol chose. The DFT code's cutoffs are the middle of a smooth edge, and its single points have its search for lower electronic states. The slab's runs have no spin, and that with the adsorbate was tested for a magnetic state.", "slab": "The slab was cut from the bulk crystal, with 4 atomic layers. The lowest 2 are held at the bulk's places. Its cell has 64 Mo, and one adsorbate on one side, which is 0.89 per nm².", "search": "The learned potential PET-MAD with D3 and another learned potential proposed poses from 240 starts and 48 further moves. DFT took a few steps in 14 trials, and went on to relax 4. The search was for the whole molecule, and didn't look for its reactions, whose products may lie much lower. A further search with PET-MAD, from 80 more starts, let the molecule's ligands slip on its metal, and DFT's trials include its best whole poses. Starts were put in contact, so a barrier may lie between the gas and a structure here.", "known_errors": "Against 16 measured energies of NH₃ and small organic molecules on Cu, Ag, Au and Pt, r²SCAN+rVV10 failed our check. It missed them by 0.22 eV on average (31% of their mean), always binding too strongly, and changes between like cases by 0.22 eV (42%). The other methods' errors in the energies were 11% in rev-vdW-DF2, 34% in vdW-DF2 and 55% in RPBE (4 cases). None of those adsorbates had Co. Against the RPA on its own structures, on Cu, Ru, Mo and TiN, r²SCAN+rVV10 bound molecules more strongly by 0.42 eV on average (44%, in 38 cases), and atoms and radicals by 0.45 eV (12%, in 17). rev-vdW-DF2 did so by 21% and 13%. In 70 random cases, two searches that were at least as thorough as this one differed by over 0.05 eV in five (by up to 1.2 eV, or about 50%), and in a sixth only one of them found a minimum with the molecule whole. So a lower structure is missed in a few per cent or more. In 25 cases, 1.3 to 2 times the area moved the energy by 0.02 eV on average (1%), and 0.19 at most. On ten metallic faces two more held layers moved CO's and O's energies by 0.06 eV on average (2%), and by 0.13 at most.", "adsorption_energy_eV": {"r²SCAN+rVV10": -4.54, "rev-vdW-DF2": -4.12, "vdW-DF2": -2.15}, "agreement": "The 3 functionals agree on the sign. They span 2.39 eV, or 53% of r²SCAN+rVV10's value.", "log10_of_the_desorption_rate_per_s": {"about": "Only an estimate, which takes the binding energy for the barrier. Its prefactor of 1e16 per second is assumed, and could be off by two or three powers of ten. Each 0.1 eV of error in the energy is about another, and r²SCAN+rVV10 mostly binds too strongly, so the true rate is probably higher, and may lie outside the range. A reaction may come first.", "150 °C": {"r²SCAN+rVV10": -38, "range_over_the_functionals": [-38, -10]}, "300 °C": {"r²SCAN+rVV10": -24, "range_over_the_functionals": [-24, -3]}}, "in_r²SCAN+rVV10": {"geometry": {"about": "A bond here is a distance within 0.4 Å of the sum of two covalent radii, or 0.3 Å with H.", "binding": "Its Co is bonded to 3 Mo of the surface; 2 of its C are each bonded to 3 Mo of the surface; 2 of its O are each bonded to 2 Mo of the surface.", "bonds_to_the_surface": {"adsorbate Co (which had bonds to 7 C) to surface Mo": {"ang": [2.59, 2.78, 2.78], "bond_index_ICOBI": [0.19, 0.24, 0.24]}, "adsorbate C (which had bonds to 1 Co and 1 O) to surface Mo": {"ang": [2.09, 2.09, 2.18, 2.18, 2.32, 2.33], "bond_index_ICOBI": [0.61, 0.61, 0.41, 0.41, 0.37, 0.37]}, "adsorbate O (which had bonds to 1 C) to surface Mo": {"ang": [2.18, 2.18, 2.29, 2.3], "bond_index_ICOBI": [0.32, 0.32, 0.28, 0.28]}}, "height_of_its_lowest_C_over_the_outermost_Mo_ang": 1.32, "its_most_changed_bonds_free_and_adsorbed_ang": {"Co–C": [[1.714, 1.91], [1.716, 1.911], [2.052, 2.089], [2.091, 2.07]], "C–O": [[1.15, 1.342], [1.15, 1.341]], "C–C": [[1.405, 1.427], [1.441, 1.424], [1.437, 1.425], [1.423, 1.429]]}, "largest_move_in_the_slab_but_for_H_ang": {"Mo": 0.15}, "shortest_distance_to_its_periodic_images_ang": 5.53}, "parts_of_the_energy_eV": {"straining_the_slab": 0.55, "straining_the_adsorbate": 4.54, "between_its_periodic_images_without_the_slab": -0.01, "joining_the_two_in_those_shapes": -9.62}, "rVV10's_term_within_the_whole_eV": -0.86, "bader_charges_e": {"net_on_the_adsorbate's_atoms": -2.21, "at_its_closest_bonds_before_and_after": {"adsorbate Co (which had bonds to 7 C)": [0.67, 0.51], "adsorbate C (which had bonds to 1 Co and 1 O)": [0.97, -0.15], "adsorbate O (which had bonds to 1 C)": [-1.19, -1.15], "surface Mo": [-0.06, 0.39]}}, "dipole_of_the_free_adsorbate_debye": 3.1, "work_function_clean_and_covered_eV": [4.74, 4.02], "d_band_centre_of_the_clean_site_from_the_fermi_level_eV": {"Mo": -0.22}, "other_relaxed_structures": [{"binding": "2 of its C are each bonded to 3 Mo of the surface; its Co is bonded to 2 Mo of the surface; 1 of its O is bonded to 1 Mo of the surface; 1 of its O is bonded to 2 Mo of the surface.", "closest_bonds": ["adsorbate C (which had bonds to 1 Co and 1 O) to surface Mo, 2.06 Å", "adsorbate Co (which had bonds to 7 C) to surface Mo, 2.62 Å"], "energy_from_the_same_zero_eV": -4.46}, {"binding": "2 of its C are each bonded to 3 Mo of the surface; 2 of its O are each bonded to 2 Mo of the surface.", "closest_bonds": ["adsorbate C (which had bonds to 1 Co and 1 O) to surface Mo, 2.06 Å", "adsorbate C (which had bonds to 1 Co and 1 O) to surface Mo, 2.10 Å"], "energy_from_the_same_zero_eV": -4.33}], "structure": {"about": "In Å, from the slab's nearest atom, with z along the outward normal.", "cell_ang": [[10.891, 0.0, 0.0], [-3.63, 10.268, 0.0], [0.0, 0.0, 28.0]], "adsorbate": ["Co 1.02 -0.72 2.27", "C 1.76 0.13 4.01", "C 0.48 -0.44 4.26", "C 0.57 -1.83 3.96", "C 1.90 -2.12 3.54", "C 2.64 -0.91 3.57", "H 2.01 1.17 4.10", "H -0.41 0.09 4.57", "H -0.25 -2.54 4.00", "H 2.28 -3.10 3.26", "H 3.68 -0.79 3.32", "C 1.09 1.01 1.47", "O 0.69 2.21 1.92", "C -0.59 -1.37 1.47", "O -1.85 -1.39 1.92"], "nearest_atoms_of_the_slab": ["Mo 0.00 0.00 0.00", "Mo -1.75 -2.65 0.15", "Mo 1.92 2.54 0.15", "Mo -0.85 2.59 0.26", "Mo -2.72 -0.06 0.26", "Mo 0.95 -2.62 0.24", "Mo 2.79 -0.02 0.25", "Mo 0.95 5.14 0.11", "Mo 3.66 -2.59 0.14", "Mo -4.53 -2.61 0.11", "Mo 0.99 1.29 -2.06", "Mo -0.89 -1.36 -2.07", "Mo 5.48 -0.04 0.13", "Mo 1.87 -5.16 0.13"]}}, "as_the_other_functionals_relaxed_it": {"rev-vdW-DF2": {"lattice_longer_by_percent": 0.1, "binding": "2 of its C are each bonded to 3 Mo of the surface; its Co is bonded to 3 Mo of the surface; 2 of its O are each bonded to 2 Mo of the surface.", "bond_from_its_C_to_Mo_ang": 2.1}, "vdW-DF2": {"lattice_longer_by_percent": 2.7, "binding": "2 of its C are each bonded to 3 Mo of the surface; its Co is bonded to 1 Mo of the surface; 2 of its O are each bonded to 2 Mo of the surface.", "bond_from_its_C_to_Mo_ang": 2.15}}, "orbital_levels_from_the_vacuum_eV": {"about": "An empty level within 1.2 eV of the vacuum is left out.", "r²SCAN+rVV10": {"free_adsorbate": {"highest_filled": -5.24, "lowest_empty": -2.22}}}, "runs_below": "They are those on the slab with its adsorbate, and any that ran out of memory. The references' had like inputs, and are left out with their warnings. The first steps were stopped after six on purpose, which the DFT code can call a failure.", "run_times": ["relaxations with a learned potential, and not DFT (79 atoms): 47 s on one shared H100.", "search for poses with the learned potential PET-MAD-S 1.6.0 and D3, 2 runs (79 atoms): 897 to 940 s each on 16 vCPUs (AMD EPYC).", "r²SCAN+rVV10 first steps from several poses in the DFT code, 4 runs (79 atoms): 1,203 to 2,969 s each on 8 vCPUs (AMD EPYC, Intel Xeon).", "r²SCAN+rVV10 relaxation, 4 runs (79 atoms): 1,072 to 2,049 s each on 8 vCPUs (AMD EPYC).", "r²SCAN+rVV10 single point (79 atoms): 953 s on 16 vCPUs (AMD EPYC).", "r²SCAN+rVV10 single point, 2 runs (79 atoms): 653 to 656 s each on 8 vCPUs (AMD EPYC).", "run in the DFT code that needed more memory, 2 runs: 310 to 474 s each on 8 vCPUs (AMD EPYC).", "rev-vdW-DF2 relaxation (79 atoms): 960 s on 8 vCPUs (AMD EPYC).", "rev-vdW-DF2 single point (79 atoms): 134 s on 8 vCPUs (AMD EPYC).", "vdW-DF2 relaxation (79 atoms): 1,077 s on 16 vCPUs (AMD EPYC).", "vdW-DF2 single point (79 atoms): 75 s on 16 vCPUs (AMD EPYC)."]}